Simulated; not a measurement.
{"formula": "Hf3Re2Zn", "space_group": "P4/mmm", "property": "Bader charges", "method": {"name": "r²SCAN, with Bader's analysis of the density", "program": "our DFT code", "known_error": "In our tests on over 100 crystals, our DFT code's and VASP's mean charges of an element differed by 0.01 e in the median, and by about 0.3 e at most, in perchlorates, where our DFT code's match a calculation with all the electrons."}, "notes": ["Sites are numbered by element in the order of the structure's list, and are given only where an element's atoms differ by 0.05 e or more.", "A Bader charge is not an oxidation state: in a salt it's usually smaller, and in an alloy it also counts how the atoms share the space.", "Our own script averages the atoms' charges, and gives any maximum of the density on a bond between two like atoms of a non-metal or metalloid to those atoms.", "Electrons between the atoms, as in an electride, count as an atom's unless the density has a maximum there.", "The values leave out spin–orbit coupling."], "structure": {"cell": {"a": 3.305, "c": 9.737}, "sites": [["Hf", "1a", 0, 0, 0], ["Hf", "2g", 0, 0, 0.3249], ["Re", "2h", 0.5, 0.5, 0.1715], ["Zn", "1d", 0.5, 0.5, 0.5]], "relaxed_in": "r²SCAN", "starting_structure": "a calculated one from the Alexandria database"}, "values": {"mean_charges_e": {"Hf": 1.44, "Re": -1.69, "Zn": -0.94}, "charges_of_unlike_sites_e": {"Hf1": 1.51, "Hf2": 1.4}, "mean_basin_volumes_Å3": {"Hf": 13.7, "Re": 23.1, "Zn": 19.0}}, "ground_state": {"method": "r²SCAN", "program": "our DFT code", "energy_above_hull_meV_per_atom": 3, "magnetic_order": "none"}, "run_times": {"this_property": ["Our DFT code, r²SCAN single point with Bader charges (6 atoms, 864 k-points): 15 s on 4 vCPUs (AMD EPYC)."]}}